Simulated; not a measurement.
{"formula": "Pd3Se2", "space_group": "R32", "property": "surface energy and work function", "of": {"face": "(0 1 -1 2)", "termination": "half a plane of Se, with Pd at 0.82 Å beneath it as cut"}, "method": {"name": "r²SCAN on a slab", "program": "dft", "known_error": "In our r²SCAN tests, work functions were 0.2 eV too low on average and up to 0.7 (37 faces of 16 crystals), and five elements' mean surface energies within 21% of measurement; compounds' are untested."}, "notes": ["The surface stress is rough: in our test on one face of a metal, it went from 0.8 to 1.9 N/m with the mesh and the thickness.", "The cut leaves half of one plane on each side, and a face that ends in a whole plane can have very different values.", "The cut breaks 13.6 Pd–Se (2.54 Å) and 6.8 Pd–Pd (2.78 Å) bonds per nm², for the two new faces together.", "The slab is bare and stoichiometric. A learned potential (PET-OMat) chose its cut and starting positions, from which r²SCAN relaxed it. A reconstruction may have been missed, and no other thickness was tried."], "caution": "The crystal's structure or ground state is in some doubt; see the notes after the results.", "values": {"surface_energy_J_per_m2": 0.78, "work_function_eV": 5.11, "tensile_surface_stress_averaged_over_directions_N_per_m": 0.4, "outer_atoms_move_out_from_slab_middle_A": {"Se": -0.07}}, "structure": {"cell": {"a": 6.458, "c": 7.854}, "sites": [["Pd", "9d", 0.2504, 0, 0], ["Se", "6c", 0, 0, 0.2528]], "relaxed_in": "r²SCAN", "starting_structure": "a calculated one from the Open Quantum Materials Database", "slab": {"atoms": 25, "thickness_A": 16.1, "surface_cell": {"a": 4.56, "b": 6.46, "gamma": 90.0}}}, "ground_state": {"method": "r²SCAN", "program": "dft", "energy_above_hull_meV_per_atom": 16, "magnetic_order": "none"}, "notes_on_the_results": {"notes": ["Another cut of this face gives 0.75 J/m², as the mean of its two sides.", "The remaining notes are on the crystal's structure and ground state.", "Learned potentials relaxed some other structures of this formula and put them higher, and DFT didn't calculate them, so one may still be lower."]}, "run_times": {"this_property": ["The learned potential PET-OMat, first guess at the structure, which DFT may not use (5 atoms): 7 s on 4 vCPUs (AMD EPYC).", "The learned potential PET-OMat, screening and relaxations of candidate slabs, 3 runs (at most 112 atoms): from 39 s (1 face) to 4.2 min (12 faces) on 16 vCPUs, summing to 6.1 min.", "r²SCAN relaxation in a fixed cell, 2 runs (cell with vacuum): 4 s (15 atoms, 64 k-points, 4 steps) and 9 s (50 atoms, 24 k-points, 6 steps) on one H100 GPU.", "r²SCAN single point, 3 runs: from 63 s (5 atoms, 2,160 k-points) to 2.9 min (10 atoms, 1,260 k-points) on 4 vCPUs (Intel Xeon 6975P-C), summing to 5.2 min.", "r²SCAN single point (50 atoms, 60 k-points, cell with vacuum): 10 s on one H100 GPU.", "r²SCAN relaxation in a fixed cell, 3 runs (cell with vacuum): from 55 s (25 atoms, 48 k-points, 4 steps) to 3.6 min (50 atoms, 24 k-points, 7 steps) on 16 vCPUs (AMD EPYC), summing to 5.6 min.", "r²SCAN single point, 4 runs: from 48 s (25 atoms, 108 k-points, cell with vacuum) to 4.0 min (50 atoms, 60 k-points, cell with vacuum) on 16 vCPUs (AMD EPYC), summing to 7.5 min.", "r²SCAN single point, 2 runs (5 atoms, 2,268 k-points): 2.2 min each on 4 vCPUs (AMD EPYC).", "Together these used 5.8 vCPU-hours and 22 s of an H100.", "These runs were for 5 cuts of its faces together."]}}